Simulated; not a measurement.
{"molecule": "Sn(NMe2)", "what": "The cross section and rate for the ionisation of (dimethylamido)tin by electrons, with its polarisability, in the gas", "formula": "C2H6NSn", "ligands": {"NMe2": "dimethylamido"}, "about": "Each species is calculated as one molecule in vacuum, in its lowest form found. Molecules are chosen to fill series, and some have never been made.", "series": ["The ions of M(NMe2), in the gas", "The ions of SnX, in the gas", "The ions of SnHₙ(NMe2), in the gas", "The ions of SnMeₙ(NMe2), in the gas", "The ions of SnClₙ(NMe2), in the gas", "The ions of Sn(NMe2)ₙ, in the gas"], "method": {"structure": "The lowest form found of the neutral, a doublet, from starts that the learned potential OrbMol-v2 proposed. It was relaxed in ωB97X-D3(BJ), in PySCF.", "cross_section": "The binary-encounter-Bethe (BEB) model of Kim and Rudd (Phys. Rev. A 50, 3954), a formula with no fitted constant, on the binding and kinetic energies of Hartree–Fock orbitals from PySCF 2.15.1. Those are in def2-TZVP. The level with the largest share (95%) of the orbital that ωB97X-D3(BJ)'s ion lacks is moved to ωB97M-V's vertical ionisation energy, as is any that lies above that, and the others keep Hartree–Fock's energies, which are often too deep. The rates depend strongly on those levels, so they're rougher than the peak. It's the total over all the ions that a collision gives, but leaves out excitation followed by autoionisation. Orbitals of like energies are listed together. Atoms beyond Ne have that basis uncontracted, and SBKJC core potentials, after Huo and Kim (Chem. Phys. Lett. 319, 576). Ionisation from those cores is left out.", "on_G₀W₀'s_levels": "The same sum, on ωB97X-D3(BJ)'s orbitals in that basis, with their binding energies from PySCF's G₀W₀ (density-fitted, by analytic continuation), and with no level moved. Each estimates a band of the photoelectron spectrum, without spin–orbit coupling, though beyond about 20 eV a real band often breaks up into satellites. Levels that DFT puts deeper than 40 eV only keep DFT's energies, and are marked so. A level's make-up is Löwdin's, in the free atoms' orbitals. Each spin has levels of its own, which only roughly stand for the ion's multiplets.", "dipole_and_polarisability": "ωB97M-V without its VV10 term, in PySCF, with all electrons in x2c-TZVPPall and diffuse functions. The polarisability is the electronic part alone, from the dipole in small static fields."}, "checks_against_measurements": ["On 13 measured peak cross sections of main-group molecules (etchants, CO2 and halides of Si, Ga, Ge and Sn), BEB on Hartree–Fock's levels is off by a mean of 1.54 Å² (20.6%), and it misses the limits that were set beforehand (20% in values, 50% in their differences, and 85% of those with the right sign). Its mean signed error is -9.8%, and its largest is 3.71 Å². Its differences between related molecules are 38% off, and 10 of the 11 that are clearly not zero have the right sign. On those 13, BEB on G₀W₀'s levels is off by 22.7%, and misses the limits too. On 7 more (alcohols, oxides of nitrogen and C2H2), which are too few to judge, the two are off by 12.5% and 20.6%, or 16.1% and 19.5% with a rough value for SiMe4.", "The rates, and the cross sections away from the peak, aren't checked.", "On 240 measured photoelectron bands up to 20 eV, of 50 small closed-shell molecules with no metal (matched in order), G₀W₀ is off by a mean of 0.24 eV (1.6%) and at most 1.0 eV, which passes the limit of 3% that was set beforehand. On 58 measured first bands of closed shells, many with heavy atoms, G₀W₀ is off by a mean of 0.15 eV (1.3%) and at most 0.5 eV, which passes the limit of 3% that was set beforehand. Radicals' aren't checked.", "On 16 measured polarisabilities (of hydrides, halides, three metallocenes and OsO4), ωB97M-V is off by a mean of 0.31 Å³ (3.6%), which passes the limit of 6% that was set beforehand, as do its trends. It had no case like this one, so this counts as unchecked."], "vertical_ionisation_energy_eV": {"ωB97M-V": 6.36, "PBE0-D3(BJ)": 6.36, "r²SCAN-D4": 6.41, "B2GP-PLYP-D3(BJ)": 6.27, "CCSD(T)": 6.33}, "Hartree–Fock_orbitals_[binding_eV,kinetic_eV,electrons]": [[6.7, 9.3, 1, "moved to the ionisation energy"], [9.1, 36.2, 1], [9.4, 38.3, 1], [9.9, 19.6, 1], [10.7, 25.8, 1], [13.8, 34.1, 2], [13.9, 26.1, 1], [14.5, 22.1, 1], [14.6, 27.5, 2], [16.2, 34.0, 2], [16.7, 25.9, 2], [17.7, 26.2, 2], [22.6, 37.7, 2], [25.7, 37.0, 2], [32.1, 46.3, 2], [305.9, 436.0, 4], [422.9, 602.0, 2]], "BEB_cross_section_Å²": {"8 eV": 0.631, "10 eV": 1.41, "12 eV": 2.45, "15 eV": 3.89, "20 eV": 6.53, "30 eV": 9.98, "50 eV": 12.3, "70 eV": 12.5, "100 eV": 11.8, "200 eV": 8.93, "500 eV": 5.08, "1000 eV": 3.04}, "its_peak": {"eV": 62, "Å²": 12.5}, "BEB_rate_coefficient_for_Maxwellian_electrons_m³_per_s": {"kT = 2 eV": {"value": 1.7e-15, "with_the_methods'_highest_and_lowest_ionisation_energies": [1.6e-15, 1.8e-15]}, "kT = 3 eV": {"value": 7.4e-15, "with_the_methods'_highest_and_lowest_ionisation_energies": [7.2e-15, 7.7e-15]}, "kT = 5 eV": {"value": 3e-14, "with_the_methods'_highest_and_lowest_ionisation_energies": [3e-14, 3.1e-14]}, "kT = 10 eV": {"value": 1.1e-13, "with_the_methods'_highest_and_lowest_ionisation_energies": [1.1e-13, 1.1e-13]}}, "on_G₀W₀'s_levels": {"G₀W₀_levels_[binding_eV,kinetic_eV,electrons,make-up]": [[6.5, 9.7, 1, "97% Sn 5p"], [8.5, 37.3, 2, "66% N 2p"], [9.8, 25.2, 1, "38% Sn 5s, 23% N 2p"], [10.3, 29.0, 1, "30% N 2p, 27% Sn 5s"], [13.1, 34.3, 2, "53% C 2p, 32% H 1s"], [13.2, 23.3, 1, "36% Sn 5s, 29% C 2p"], [13.7, 21.3, 1, "40% Sn 5s, 32% C 2p"], [13.8, 28.2, 2, "59% C 2p, 38% H 1s"], [15.1, 35.2, 2, "48% C 2p, 29% N 2p"], [15.4, 26.3, 2, "52% C 2p, 26% H 1s"], [16.3, 25.9, 2, "34% C 2p, 29% N 2p"], [20.1, 38.5, 2, "30% H 1s, 22% C 2s"], [22.8, 38.2, 2, "48% C 2s, 32% H 1s"], [27.3, 47.1, 2, "44% N 2s, 26% C 2s"], [280.0, 435.5, 4, "99% C 1s", "DFT's"], [391.9, 601.4, 2, "100% N 1s", "DFT's"]], "BEB_cross_section_Å²": {"8 eV": 0.544, "10 eV": 1.45, "12 eV": 2.55, "15 eV": 4.18, "20 eV": 7.19, "30 eV": 11.0, "50 eV": 13.5, "70 eV": 13.6, "100 eV": 12.8, "200 eV": 9.65, "500 eV": 5.47, "1000 eV": 3.27}, "its_peak": {"eV": 62, "Å²": 13.7}, "BEB_rate_coefficient_for_Maxwellian_electrons_m³_per_s": {"kT = 2 eV": 1.7e-15, "kT = 3 eV": 7.6e-15, "kT = 5 eV": 3.2e-14, "kT = 10 eV": 1.2e-13}, "agreement": "Its first level, at 6.49 eV, is 2% above ωB97M-V's vertical ionisation energy without its spin–orbit shift. Its peak is 9% above that on Hartree–Fock's levels, and its rate at kT = 3 eV is 4% above theirs."}, "in_ωB97M-V": {"dipole_moment_D": 0.78, "mean_polarisability_Å³": 13.1}, "atoms_in_ωB97X-D3(BJ)_Å": "Sn 0.000 0.000 0.000; C 0.908 2.902 -0.390; N 1.294 1.506 -0.324; C 2.719 1.318 -0.517; H -0.169 3.006 -0.239; H 1.161 3.341 -1.365; H 1.420 3.495 0.381; H 3.299 1.851 0.249; H 3.042 1.697 -1.497; H 2.974 0.258 -0.461", "run_times": ["ωB97X-D3(BJ) relaxations of a neutral species, with its vibrations, and its single points in four functionals and with spin–orbit coupling, and its ions at that structure, its Hartree–Fock orbitals and its dipole in small fields, in PySCF (10 atoms): 867 s on 4 vCPUs (AMD EPYC).", "ωB97X-D3(BJ) single points of a neutral and its cation, with the neutral's Hartree–Fock orbitals and G0W0 levels, in PySCF (10 atoms): 80 s on 4 vCPUs (Intel Xeon)."]}